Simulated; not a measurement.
{"reaction": "Hf(NMe2)3(OEt) → HfH(NMe2)3 + MeCHO", "what": "β-Hydride elimination from OEt in tris(dimethylamido)(ethoxo)hafnium, in the gas", "ligands": {"NMe2": "dimethylamido", "OEt": "ethoxo"}, "about": "Each species is calculated as one uncharged molecule in vacuum, in its lowest form found, whatever its form in a real solid, liquid or vapour. Molecules are chosen to fill series, and some have never been made.", "series": ["β-Hydride elimination from OEt in M(NMe2)3(OEt), in the gas", "β-Hydride elimination from X in Hf(NMe2)3X, in the gas", "β-Hydride elimination from OEt in Hf(OEt)Z3, in the gas"], "method": {"program": "The DFT code, in Gaussian basis sets, with all electrons and scalar relativity (X2C).", "structures": "Shapes, conformers and spins were searched with the learned potential OrbMol-v2. The lowest few of each spin were then relaxed in PBE0-D3(BJ), which also gave the harmonic vibrations. That used x2c-TZVPPall on C and H, and the energies' basis on other atoms.", "energies": "Single points on those structures, each with a search for lower electronic states, in x2c-TZVPPall (quadruple zeta from K on) with added diffuse functions, and with no counterpoise correction. Open shells are unrestricted, and so is a singlet where that lowers it. Each species has the spin that is lowest in ωB97M-V, which is the main method. ωB97M(2) is a double hybrid.", "CCSD(T)": "On restricted Hartree–Fock orbitals, in x2c-TZVPPall, plus MP2's change on going to x2c-QZVPPall with added diffuse functions. Hf to Hg instead have cc-pwCVTZ-PP and cc-pwCVQZ-PP, with core potentials. The valence is correlated, with any shells just under it, and the rest is frozen. It isn't extrapolated to a complete basis.", "thermal_terms": "An ideal gas at 1 bar, of rigid rotors with PBE0-D3(BJ)'s unscaled harmonic vibrations. The entropy of modes under about 100 cm⁻¹ is damped by Grimme's formula. Only one conformer counts, so entropies and free energies of floppy molecules are rough. All the methods share these terms, and the spin–orbit shift.", "charges_and_bond_orders": "Intrinsic charges and spin populations come from the DFT code's own form of intrinsic atomic orbitals, and bond orders are Wiberg–Mayer indices in similar orbitals.", "spin_orbit_coupling": "Its shift is that of self-consistent two-component PBE0, in a triple-zeta basis with spin–orbit core potentials on heavy atoms. A light degenerate radical has its first-order lowering instead, and a free F, Cl or Br atom has its hydride's shift plus that lowering (an atom's from the DFT code's built-in PBE atom)."}, "check_against_measurements": "This kind of step is unchecked, as the check had no such case. On 16 measured enthalpies of reductive elimination (of H2, CH4, SiH4 or a halogen, mostly from groups 13 and 14), ωB97M-V is off by a mean of 11 kJ/mol (3.7%), and passes the marks that were set beforehand.", "check_of_the_search": "Of 139 random reactions that were searched again, with 2.5 times the effort and other random starts, 0 of 263 species and 2 of 32 saddles came out over 4 kJ/mol lower. The largest fall in a barrier was 41 kJ/mol (13%). The reaction enthalpies moved by a mean of 0.1 kJ/mol (0.04%). That leaves out 1 whose repeat hadn't ended.", "products_less_reactants": {"enthalpy_at_298_K_kJ_per_mol": {"ωB97M-V": 225.8, "PBE0-D3(BJ)": 232.0, "r²SCAN-D4": 231.1, "ωB97M(2)": 228.2, "CCSD(T)": 236.2}, "agreement": "The 5 values agree on its sign. They span 10 kJ/mol, or 5% of ωB97M-V's.", "its_parts_kJ_per_mol": {"ωB97M-V electronic energy": 247.1, "spin–orbit shift": -0.4, "PBE0-D3(BJ) zero-point energy": -20.7, "heating to 298 K": -0.2}, "PBE0-D3(BJ)_entropy_at_298_K_J_per_mol_K": 150, "ωB97M-V_Gibbs_energy_at_1_bar_kJ_per_mol": {"298 K": 181, "500 K": 147, "700 K": 113}, "D3(BJ)_dispersion's_part_of_PBE0's_value_kJ_per_mol": 11.4}, "barrier": {"path": "One step, in the reactant's spin, in which a hydrogen moves from the ligand's β carbon to the centre, through a four-membered ring. No other mechanism was searched, and one may be faster.", "search": "It's the lowest found in 112 tries with the learned potential OrbMol-v2, refined in PBE0-D3(BJ). Only the potential's own saddle, which lies close by, was followed downhill to both sides.", "check_against_measurements": "This reaction counts as unchecked, as the check had too few cases like it. A check on 9 measured activation energies (of β-hydride elimination from alkyls of B, Al and Ga, and of the decay of SiH4, Si2H6 and GeH4) missed its marks, as only 5 gave a saddle in PBE0. With ωB97M-V added for such saddles, 9 of the same cases give one, and ωB97M-V is off by a mean of 10 kJ/mol (6.3%), and most on Si2H6, whose saddle lies under its products. Its changes between like molecules are 83% off, and too few are clear for a verdict.", "notes": ["In enthalpy the saddle lies below the separate products, so parting those takes more than this barrier."], "from_the_separate_reactants_to_the_saddle_without_tunnelling": {"enthalpy_at_298_K_kJ_per_mol": {"ωB97M-V": 202.2, "PBE0-D3(BJ)": 212.2, "r²SCAN-D4": 207.8, "ωB97M(2)": 205.1, "CCSD(T)": 213.5}, "agreement": "The 5 values agree on its sign. They span 11 kJ/mol, or 6% of ωB97M-V's.", "its_parts_kJ_per_mol": {"ωB97M-V electronic energy": 220.3, "spin–orbit shift": -0.1, "PBE0-D3(BJ) zero-point energy": -16.6, "heating to 298 K": -1.4}, "PBE0-D3(BJ)_entropy_at_298_K_J_per_mol_K": -21, "ωB97M-V_Gibbs_energy_at_1_bar_kJ_per_mol": {"298 K": 208, "500 K": 211, "700 K": 213}, "D3(BJ)_dispersion's_part_of_PBE0's_value_kJ_per_mol": -5.6}, "saddle_in_PBE0-D3(BJ)": {"imaginary_wavenumber_cm⁻¹": 177, "breaking": [{"bond": "C–H", "length_Å": 2.495, "order": 0.03}, {"bond": "Hf–O", "length_Å": 2.491, "order": 0.19}], "forming": [{"bond": "Hf–H", "length_Å": 1.908, "order": 0.71}], "moving_hydrogen's_intrinsic_charge_e": -0.41, "centre's_intrinsic_charge_e": 1.27, "atoms_Å": "Hf 0.000 0.000 0.000; C 0.677 -3.059 0.195; N 1.089 -1.705 -0.067; C 2.473 -1.641 -0.469; H 1.264 -3.511 1.009; H -0.375 -3.089 0.481; H 0.810 -3.701 -0.689; H 2.767 -0.615 -0.708; H 2.661 -2.245 -1.368; H 3.147 -2.010 0.320; C 0.103 2.042 2.299; N 0.827 1.034 1.561; C 2.091 0.750 2.194; H 0.650 2.998 2.330; H -0.059 1.738 3.344; H -0.873 2.237 1.853; H 1.959 0.407 3.231; H 2.635 -0.028 1.658; H 2.733 1.643 2.233; C -2.453 -1.055 -0.980; N -1.854 -0.744 0.290; C -2.755 -0.838 1.399; H -1.722 -0.926 -1.797; H -3.303 -0.399 -1.217; H -2.800 -2.097 -1.036; H -2.245 -0.574 2.329; H -3.153 -1.857 1.518; H -3.619 -0.165 1.288; C 0.592 3.443 -1.184; C -0.671 2.705 -1.419; O -1.274 2.061 -0.581; H 1.016 3.204 -0.211; H 0.375 4.515 -1.257; H 1.300 3.201 -1.978; H -1.115 2.817 -2.425; H 0.608 0.583 -1.712"}}, "rates": {"method": "Transition-state theory for this one path, with no tunnelling or recrossing. It's capped where the step or its reverse would outrun the collisions of hard spheres 5 Å across. It's the forward rate alone, in the high-pressure limit, so a small molecule at a reactor's pressure can be far slower, and a surface far faster. The rates aren't checked against measurements, and an error of 10 kJ/mol changes one 8-fold at 300 °C. The methods share their entropies, whose error can be tenfold too, and isn't in the spread.", "200 °C": {"log10_of_the_rate_per_s": {"ωB97M-V": -10.3, "PBE0-D3(BJ)": -11.4, "r²SCAN-D4": -10.9, "ωB97M(2)": -10.6, "CCSD(T)": -11.5}, "spread_across_methods_in_powers_of_ten": 1.3, "in_ωB97M-V": {"set_by": "the saddle", "ΔH_kJ_per_mol": 202, "log10_of_the_prefactor_of_exp(−ΔH/RT)_per_s": 12.0}}, "300 °C": {"log10_of_the_rate_per_s": {"ωB97M-V": -6.2, "PBE0-D3(BJ)": -7.2, "r²SCAN-D4": -6.7, "ωB97M(2)": -6.5, "CCSD(T)": -7.3}, "spread_across_methods_in_powers_of_ten": 1.0, "in_ωB97M-V": {"set_by": "the saddle", "ΔH_kJ_per_mol": 202, "log10_of_the_prefactor_of_exp(−ΔH/RT)_per_s": 12.2}}, "400 °C": {"log10_of_the_rate_per_s": {"ωB97M-V": -3.4, "PBE0-D3(BJ)": -4.2, "r²SCAN-D4": -3.8, "ωB97M(2)": -3.6, "CCSD(T)": -4.3}, "spread_across_methods_in_powers_of_ten": 0.9, "in_ωB97M-V": {"set_by": "the saddle", "ΔH_kJ_per_mol": 202, "log10_of_the_prefactor_of_exp(−ΔH/RT)_per_s": 12.3}}}, "species": [{"species": "Hf(NMe2)3(OEt)", "name": "tris(dimethylamido)(ethoxo)hafnium", "formula": "C8H23HfN3O", "spin": "singlet", "starts_relaxed": {"by the learned potential": 40, "by DFT, until clearly higher": 2}, "in_PBE0-D3(BJ)": {"bonds_to_the_centre": [{"ligand": "NMe2", "count": 3, "distances_Å": {"Hf–N": 2.032}, "bond_order": 0.95, "relaxed_force_constant_N_per_m": 303, "ligand's_intrinsic_charge_e": -0.35}, {"ligand": "OEt", "count": 1, "distances_Å": {"Hf–O": 1.931}, "bond_order": 0.96, "relaxed_force_constant_N_per_m": 353, "ligand's_intrinsic_charge_e": -0.39}], "angles_degrees": {"N–Hf–N": [106, 107, 108], "N–Hf–O": [111, 112]}, "centre's_charge_e": {"intrinsic": 1.41, "Bader": 2.5}, "dipole_moment_D": 0.55, "highest_filled_level_eV": -5.85, "orbital_gap_eV": 5.55, "zero_point_energy_kJ_per_mol": 822.6, "entropy_at_298_K_J_per_mol_K": 643, "strongest_harmonic_infrared_bands_[cm⁻¹,km/mol]": [[991, 375], [1222, 559], [1291, 141], [2964, 693], [2998, 395]], "atoms_Å": "Hf 0.000 0.000 0.000; C 1.077 -2.346 -1.487; N 1.326 -1.500 -0.346; C 2.545 -1.848 0.335; H 0.980 -3.403 -1.199; H 0.143 -2.066 -1.989; H 1.880 -2.281 -2.236; H 2.710 -1.185 1.186; H 3.421 -1.773 -0.327; H 2.518 -2.881 0.714; C 0.319 1.090 2.932; N 0.742 1.075 1.556; C 1.800 2.021 1.300; H -0.040 2.084 3.238; H 1.141 0.822 3.611; H -0.492 0.377 3.091; H 2.700 1.797 1.891; H 2.094 2.008 0.245; H 1.499 3.052 1.540; C -2.986 -0.114 0.510; N -1.751 -0.857 0.584; C -1.957 -2.205 1.048; H -2.814 0.899 0.134; H -3.465 -0.020 1.496; H -3.713 -0.592 -0.162; H -1.012 -2.751 1.075; H -2.649 -2.760 0.397; H -2.385 -2.225 2.061; C 0.982 1.162 -3.618; C -0.138 1.750 -2.785; O -0.257 1.114 -1.556; H 1.936 1.254 -3.095; H 1.063 1.678 -4.577; H 0.801 0.103 -3.811; H 0.042 2.821 -2.623; H -1.087 1.668 -3.328"}}, {"species": "HfH(NMe2)3", "name": "tris(dimethylamido)hydridohafnium", "formula": "C6H19HfN3", "spin": "singlet", "starts_relaxed": {"by the learned potential": 32, "by DFT, until clearly higher": 1}, "in_PBE0-D3(BJ)": {"bonds_to_the_centre": [{"ligand": "H", "count": 1, "distances_Å": {"Hf–H": 1.872}, "bond_order": 0.78, "relaxed_force_constant_N_per_m": 151, "ligand's_intrinsic_charge_e": -0.39}, {"ligand": "NMe2", "count": 3, "distances_Å": {"Hf–N": 2.015}, "bond_order": 1.02, "relaxed_force_constant_N_per_m": 317, "ligand's_intrinsic_charge_e": -0.29}], "angles_degrees": {"H–Hf–N": [107, 108], "N–Hf–N": [111, 112]}, "centre's_charge_e": {"intrinsic": 1.27, "Bader": 2.35}, "dipole_moment_D": 2.06, "highest_filled_level_eV": -6.21, "orbital_gap_eV": 5.93, "zero_point_energy_kJ_per_mol": 656.1, "entropy_at_298_K_J_per_mol_K": 531, "strongest_harmonic_infrared_bands_[cm⁻¹,km/mol]": [[561, 232], [981, 352], [1633, 328], [2972, 527], [3013, 228]], "atoms_Å": "Hf 0.000 0.000 0.000; H -0.229 1.854 0.106; C -0.241 -0.043 -2.903; N 0.678 -0.415 -1.851; C 1.890 -1.005 -2.351; H 0.199 0.689 -3.593; H -0.562 -0.912 -3.495; H -1.146 0.421 -2.488; H 2.434 -0.319 -3.015; H 2.555 -1.274 -1.528; H 1.687 -1.920 -2.926; C 2.643 0.070 1.224; N 1.340 -0.526 1.411; C 1.273 -1.369 2.574; H 3.426 -0.688 1.081; H 2.934 0.696 2.078; H 2.654 0.721 0.340; H 0.275 -1.800 2.680; H 1.499 -0.811 3.494; H 1.990 -2.200 2.515; C -2.663 -1.676 -0.461; N -1.797 -0.849 0.334; C -2.336 -0.572 1.646; H -3.644 -1.207 -0.619; H -2.843 -2.650 0.015; H -2.220 -1.865 -1.441; H -1.659 0.076 2.220; H -3.300 -0.049 1.592; H -2.484 -1.489 2.233"}}, {"species": "MeCHO", "name": "acetaldehyde", "formula": "C2H4O", "smiles": "CC=O", "spin": "singlet"}], "run_times": ["search over shapes, conformers and spins, with the learned potential OrbMol-v2, 3 runs (7 to 36 atoms): 18 to 449 s each on 4 vCPUs (AMD EPYC).", "PBE0-D3(BJ) relaxations and vibrations, in the DFT code, 2 runs (29 to 36 atoms): 204 to 1,172 s each on 16 vCPUs (AMD EPYC).", "single points in four functionals, with PBE0's charges and bond orders, in the DFT code, 3 runs (29 to 36 atoms): 120 to 314 s each on 16 vCPUs (AMD EPYC, Intel Xeon).", "PBE0-D3(BJ) relaxations and vibrations, in the DFT code (7 atoms): 23 s on 4 vCPUs (AMD EPYC).", "single points in four functionals, with PBE0's charges and bond orders, in the DFT code (7 atoms): 18 s on 4 vCPUs (AMD EPYC).", "PBE0 single points without and with spin–orbit coupling, in the DFT code, 2 runs (36 atoms): 41 to 51 s each on 16 vCPUs (AMD EPYC).", "CCSD(T) in a triple-zeta basis, and MP2 in a quadruple-zeta one, in the DFT code, 2 runs (29 to 36 atoms): 48 to 84 s each on one H200.", "PBE0 single points without and with spin–orbit coupling, in the DFT code (29 atoms): 20 s on 8 vCPUs (AMD EPYC).", "PBE0 single points without and with spin–orbit coupling, in the DFT code (7 atoms): 4 s on 4 vCPUs (AMD EPYC).", "CCSD(T) in a triple-zeta basis, and MP2 in a quadruple-zeta one, in the DFT code (7 atoms): 10 s on 4 vCPUs (AMD EPYC).", "search for the saddle point, with the learned potential OrbMol-v2, 2 runs (36 atoms): 2,351 to 3,095 s each on 4 vCPUs (AMD EPYC).", "PBE0-D3(BJ) saddle search and vibrations, in the DFT code (36 atoms): 471 s on 16 vCPUs (AMD EPYC).", "CCSD(T) in a triple-zeta basis, and MP2 in a quadruple-zeta one, in the DFT code (36 atoms): 116 s on one H100."]}